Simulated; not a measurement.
{"formula": "Ti2VPd", "space_group": "P4/mmm", "property": "phonon-limited electrical resistivity", "method": {"name": "An attempt at harmonic phonons and their coupling to the electrons by linear response in r²SCAN, without spin–orbit coupling, and then at the Boltzmann equation, whose result our own script scales to the converged plasma energy", "program": "dft", "known_error": "In our tests it gave 0.35 to 1.6 times the measured resistivities of 37 compounds, and typically 0.85 times."}, "notes": ["Its metals are perfectly ordered here, and a real alloy of them may not be. The resistivity is the ordered model's. Scattering by disorder is left out, and can far outweigh the phonons', so the disordered alloy's may be many times higher.", "By Drude's formula, the resistivity is scaled from the plasma energy on the Fermi surface's mesh to the converged one. The mean free path isn't scaled, and its change with the mesh isn't given. With an eighth of the points on the mesh for the Fermi surface, the resistivity comes out within 1%, and the wire's differs by under 1%. The full mesh's density of states is within 3% of the converged one. The phonons' own mesh wasn't refined. At q = (0, 0, 0.5), q = (0.5, 0, 0), q = (0.5, 0, 0.5) and q = (0.5, 0.5, 0) in the reciprocal axes of the cell that is given, where a distortion would double the primitive cell, the phonons are merely interpolated, so an instability there could be missed.", "The remaining notes are on the crystal's structure and ground state.", "A non-collinear magnetic order, of which none was calculated, may be lower.", "r²SCAN can give a metal moments that are too large, or that the real one lacks, and can choose the wrong order."], "caution": "Some of these results are doubtful; see the notes after them.", "structure": {"cell": {"a": 3.129, "c": 6.278}, "sites": [["Ti", "2g", 0, 0, 0.2406], ["V", "1c", 0.5, 0.5, 0], ["Pd", "1d", 0.5, 0.5, 0.5]], "relaxed_in": "r²SCAN", "starting_structure": "a calculated one from the Open Quantum Materials Database"}, "values": {"resistivity_300K_microohm_cm": null}, "ground_state": {"method": "r²SCAN", "program": "dft", "energy_above_hull_meV_per_atom": 0, "magnetic_order": "antiferromagnetic"}, "notes_on_the_results": {"notes": ["No value is given. The ground state has moments, which a run in PBEsol didn't keep, and this calculation is of the crystal without them.", "The run's numbers follow all the same. They may be far off.", "The DFT code relaxed the crystal again in r²SCAN, where its volume is 1.4% smaller and its cell's proportions change by 2%. Linear response gave its harmonic phonons and their coupling to the electrons, on a mesh that stands for a supercell 11 Å wide. The electrons' smearing of 0.4 eV, with which the phonons were calculated, can hide a weak charge-density wave. For the sums over the Fermi surface, the phonons and their coupling were interpolated onto a much denser mesh.", "By the Boltzmann equation, phonons give a perfect crystal 25.7 μΩ cm at 300 K, as the inverse of its mean conductivity. It is 21.3 in the plane of a and b, and 43.7 along c.", "Carriers, in r²SCAN: a plasma energy of 4.76 eV, 0.83 states per eV per atom at the Fermi level, and a root mean square speed of 0.40 × 10⁶ m/s. The plasma energy is a root mean square over directions. It is 5.27 in the plane of a and b, and 3.55 along c.", "Scattering: λ = 0.52, and λ_tr = 0.53 with each collision counted by how much it turns the current. Half of λ_tr comes from phonons under 20.9 meV. The lifetime, by Drude's formula, is 8.39 fs.", "In μΩ cm, the resistivity is 1207 λ_tr over the square of the plasma energy in eV, times 0.94 for how fully 300 K excites the phonons, and times 0.97 for the rest: the current favours the states that scatter least, and the bands change within kT of the Fermi level. With only the temperature and the phonons' excitation changed, as in Ziman's formula, it rises by 0.374% per K at 300 K, and falls to 3.38 μΩ cm at 77 K, where that formula errs high. Half of the resistivity at 77 K comes from phonons under 17.3 meV.", "The mean free path, weighted by the current, is 3.99 nm. A square wire 8 nm wide along a, the best of three directions at right angles, would have 28.9 μΩ cm, if its walls scatter every electron diffusely. Wires in other directions may differ: in our two tests on cubic metals, they gave up to 7% more in NiAl, and about twice as much in ReO₃.", "The remaining notes are on the crystal's structure and ground state.", "In its magnetic order, a distortion strains the crystal by up to 0.2% and shifts atoms by up to 0.04 Å, which is averaged out in the structure that is given."]}, "run_times": {"this_property": ["r²SCAN single point (4 atoms, 150 k-points): 2 s on 4 vCPUs (AMD EPYC 9R45).", "r²SCAN relaxation, 2 runs (4 atoms): 19 s (576 k-points, 6 steps) and 21 s (3,388 k-points, 4 steps) on 4 vCPUs (Intel Xeon).", "r²SCAN DFPT electron–phonon coupling with its ground state, Boltzmann resistivity and Eliashberg equations (4 atoms, 486 k-points, 18-point q-mesh, 9,216-point fine k- and q-mesh): 35 min on 16 vCPUs (Intel Xeon).", "Together these used 9.4 vCPU-hours."]}}